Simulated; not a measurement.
{"formula": "YMo2Fe5Co5", "space_group": "P-1", "property": "electric field gradients and quadrupole couplings", "method": {"name": "r²SCAN", "program": "dft", "known_error": "In our tests on 74 crystals, none a known magnet or with a U, 83 quadrupole couplings lay typically 10% from the measured ones, but small ones can be far off, and in four salts with nearly degenerate d orbitals Fe's Mössbauer splittings were mostly 1.6 to 3 times too large."}, "notes": ["The gradients are for atoms at rest. Vzz is the tensor's principal value of largest size. A coupling is the size of eQVzz/h, for the isotope's tabulated quadrupole moment Q (Stone, IAEA, INDC(NDS)-0833, 2021). A site's number counts its element's sites in the structure's order.", "The gradients are those of the magnetic state, whose order, uneven filling of the orbitals or slight distortion can give a site a gradient or an asymmetry that the structure's symmetry forbids. Where it makes a site's atoms differ, the largest is given. An NQR line leaves out the hyperfine field of that order, which would split it.", "The remaining notes are on the crystal's structure and ground state.", "r²SCAN puts the magnetic metals Cr, Fe and Co too low in energy beside many of their compounds, so one that has been made can seem unstable, most of all where that element is among its competing phases.", "r²SCAN can give a metal moments that are too large, or that the real one lacks, and can choose the wrong order."], "caution": "Some of these results are doubtful; see the notes after them.", "values": {"sites": {"Y": {"Vzz_1e21_V_per_m2": 0.86, "asymmetry": 0.74}, "Mo": {"Vzz_1e21_V_per_m2": -5.54, "asymmetry": 0.75, "isotope": "95Mo", "quadrupole_coupling_size_MHz": 2.95, "highest_NQR_line_MHz": 0.813}, "Fe1": {"Vzz_1e21_V_per_m2": 2.9, "asymmetry": 0.86}, "Fe2": {"Vzz_1e21_V_per_m2": 2.64, "asymmetry": 0.59}, "Fe3": {"Vzz_1e21_V_per_m2": 2.91, "asymmetry": 0.72}, "Fe4": {"Vzz_1e21_V_per_m2": 2.64, "asymmetry": 0.76}, "Co1": {"Vzz_1e21_V_per_m2": -5.14, "asymmetry": 0.99, "isotope": "59Co", "quadrupole_coupling_size_MHz": 52.2, "highest_NQR_line_MHz": 9.99}, "Co2": {"Vzz_1e21_V_per_m2": -3.83, "asymmetry": 0.16, "Vzz_axis": "at 24° to its shortest bond (to Fe)", "isotope": "59Co", "quadrupole_coupling_size_MHz": 38.9, "highest_NQR_line_MHz": 8.32}, "Co3": {"Vzz_1e21_V_per_m2": -5.48, "asymmetry": 0.39, "Vzz_axis": "at 27° to its shortest bond (to Fe)", "isotope": "59Co", "quadrupole_coupling_size_MHz": 55.6, "highest_NQR_line_MHz": 11.7}}}, "structure": {"cell": {"a": 4.727, "b": 6.502, "c": 6.456, "alpha": 82.69, "beta": 68.58, "gamma": 69.07}, "sites": [["Y", "1a", 0, 0, 0], ["Mo", "2i", 0.3599, 0.6377, 0.6401], ["Fe", "1b", 0, 0, 0.5], ["Fe", "1e", 0.5, 0.5, 0], ["Fe", "1f", 0.5, 0, 0.5], ["Fe", "2i", 0.0038, 0.3585, 0.6438], ["Co", "1c", 0, 0.5, 0], ["Co", "2i", 0.2708, 0.2287, 0.2268], ["Co", "2i", 0.4981, 0.782, 0.218]], "relaxed_in": "r²SCAN", "starting_structure": "a calculated one from the Materials Project"}, "ground_state": {"method": "r²SCAN", "program": "dft", "energy_above_hull_meV_per_atom": 181, "magnetic_order": "ferromagnetic"}, "notes_on_the_results": {"notes": ["By Löwdin's projections, Co1's d orbitals hold 7.76 electrons, and dxy + dx²−y² − (dxz + dyz)/2 − dz² is −0.10, with z along the axis of Vzz; Co2's d orbitals hold 7.78 electrons, and dxy + dx²−y² − (dxz + dyz)/2 − dz² is −0.01, with z along the axis of Vzz; Co3's d orbitals hold 7.74 electrons, and dxy + dx²−y² − (dxz + dyz)/2 − dz² is −0.05, with z along the axis of Vzz. These counts move charge from anions to cations, so they compare only between sites with like neighbours, and to about 0.03 electron. A positive imbalance makes Vzz more positive, but uneven p orbitals, which aren't counted, often outweigh it.", "At Y, Mo, Fe1, Fe2, Fe3 and Fe4, a coarser mesh of k-points may change the gradient by up to a quarter, or by 0.04 × 10²¹ V/m² where it is small.", "Where the asymmetry is near 1, Vzz's sign and axis say little."]}, "run_times": {"this_property": ["r²SCAN single point with electric field gradients, 2 runs (13 atoms, spin-polarised): 3.0 min (540 k-points) and 5.2 min (1,144 k-points) on 16 vCPUs (AMD EPYC).", "r²SCAN single point (13 atoms, 540 k-points, spin-polarised): 3.9 min on 16 vCPUs (AMD EPYC).", "Together these used 3.2 vCPU-hours."]}}